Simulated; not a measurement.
{"stack": "Al₂O₃ on GaN(0001)", "model": "The clean cell has 285 atoms and is 11.5 × 11.5 Å in the plane. It repeats 13 Å of GaN and 11 Å of amorphous Al₂O₃, with no vacuum. The cell is a periodic stack of 13 Å of GaN(0001), at its own r²SCAN lattice in the plane, and 11 Å of amorphous Al₂O₃, of about 3.2 g/cm³. The channel's two faces have 14 Ga–O, 12 N–Al, 3 N–H and 1 Ga–H bonds. The film has just enough oxygen to close every shell. The learned potentials NEP89 and PET-MAD melted the film and cooled it over about 110 ps, with restraints that kept the faces' chosen bonds, the layers and a small dipole, and hindered its crystallising. It was chosen from several such quenches for a clean gap and a weak field in the channel, in r²SCAN. r²SCAN made and undid 24 defects in it, to let it settle, and relaxed its atoms and its period. A real interface has many local structures, and this is only one model. The disorder of so small a cell leaves a built-in field of about 0.9 V/nm in the film, in HSE06, which shifts its levels with depth. The Al₂O₃ has partly ordered, following the crystal, with its O in five planes, so it is no true glass, though its band edges are taken as the glass's.", "method": "Plane-wave PAW DFT, with waves that fade out about a cutoff of 510 eV and end at 561, the one k-point (¼, ¼, ¼) and 0.01 eV of Gaussian smearing. The meta-GGA r²SCAN and the screened hybrid HSE06 each relaxed all the atoms, at a fixed lattice. A layer's band edges are calculated apart, in the same functional on a k-mesh, and lined up by the potential at its inner atoms. They are the bulk material's, and lack a thin layer's confinement, though a monolayer's are those of the lone sheet. A crystal's have r²SCAN's shift from spin–orbit coupling, which nothing else has, and a glass's lie in the tails of its bands. The edges of GaN are its own crystal's, unstrained, over the whole zone and with r²SCAN's shift from spin–orbit coupling. The edges of amorphous Al₂O₃ are the mean highest filled and lowest empty levels of 6 bulk cells of about 110 atoms. They lie in its bands' tails, lack spin–orbit coupling, and in HSE06 scatter by 0.16 and 0.10 eV. Learned potentials quenched those cells, which were picked from more for a low energy and a wide gap, and DFT relaxed them.", "known_errors": "Against 36 measured valence offsets at insulators, HSE06 was 0.73 eV off on average (36% of their size), mostly too low. That missed our marks, but beat predicting no change between like cases. Against 21 measured barriers for electrons, counted from either edge of the channel, HSE06 was 0.62 eV off on average (19% of their size). That missed our marks, but beat predicting no change between like cases. Laboratories differ by over 1 eV on several of these pairs, and many samples have an interlayer that these stacks lack. This stack's HSE06 barrier for holes from GaN into amorphous Al₂O₃, at its (0001) face, is 0.65 eV (60%) under the median of 5 laboratories' measurements, which span 1.4 eV. This stack's HSE06 barrier for holes from GaN into amorphous Al₂O₃, at its (000-1) face, is 0.56 eV (28%) under one laboratory's measurement. This stack's HSE06 barrier for electrons from GaN into amorphous Al₂O₃, at its (0001) face, is 0.40 eV (18%) under one laboratory's measurement. So small an interface with a glass has a dipole of its own: over the unstrained models of SiO₂ on Si(001), HSE06's barrier for holes runs from 3.4 to 4.1 eV, a range of 18%. G₀W₀'s edges aren't shown to be better than the hybrids'. It has no vertex terms or vibrations, its gap of Si is 1.41 eV, or 26% over the 1.12 measured at room temperature, and a start from r²SCAN made seven crystals' gaps 6 to 15% narrower.", "band_offsets": [{"at": "interface 1, the Ga face, (0001), of GaN under Al₂O₃", "from": "GaN", "into": "amorphous Al₂O₃", "barrier for holes, eV": {"HSE06": 0.42, "HISS": 0.66, "TASK": 0.27, "r²SCAN": 0.15}, "barrier for electrons, eV": {"HSE06": 1.8, "HISS": 1.79, "TASK": 2.74, "r²SCAN": 1.86}}, {"at": "interface 2, the N face, (000-1), of GaN under Al₂O₃", "from": "GaN", "into": "amorphous Al₂O₃", "barrier for holes, eV": {"HSE06": 1.44, "HISS": 1.71, "TASK": 1.27, "r²SCAN": 1.17}, "barrier for electrons, eV": {"HSE06": 0.79, "HISS": 0.74, "TASK": 1.74, "r²SCAN": 0.84}}], "layers": [{"material": "GaN", "heights_angstrom": [-0.8, 12.1], "bulk_gap_eV": {"HSE06": 3.21, "HISS": 4.06, "TASK": 3.11, "r²SCAN": 2.36}, "the edges' shifts by G₀W₀ from HSE06, in the bulk crystal, eV": {"valence": -0.8, "conduction": -0.1}, "HSE06's slope of an electron's energy along z, eV/nm, by a fit that is drawn towards zero where the sites scatter": 0.09}, {"material": "amorphous Al₂O₃", "heights_angstrom": [12.1, 22.8], "bulk_gap_eV": {"HSE06": 5.44, "HISS": 6.51, "TASK": 6.12, "r²SCAN": 4.37}, "HSE06's slope of an electron's energy along z, eV/nm, by a fit that is drawn towards zero where the sites scatter": -1.05}], "this_cell's_own_gap_at_its_k_point_eV": {"HSE06": 4.17, "HISS": 4.96, "TASK": 4.09, "r²SCAN": 3.32}, "structure_in_HSE06": {"lattice_angstrom": [[11.479, 0.0, 0.0], [-0.441, 11.47, 0.0], [-0.331, -0.375, 23.677]], "symbols": ["N", "N", "N", "N", "N", "N", "N", "N", "N", "N", "N", "N", "N", "N", "N", "Ga", "Ga", "Ga", "Ga", "Ga", "Ga", "Ga", "Ga", "Ga", "Ga", "Ga", "Ga", "Ga", "Ga", "Ga", "N", "N", "N", "N", "N", "N", "N", "N", "N", "N", "N", "N", "N", "N", "N", "Ga", "Ga", "Ga", "Ga", "Ga", "Ga", "Ga", "Ga", "Ga", "Ga", "Ga", "Ga", "Ga", "Ga", "Ga", "N", "N", "N", "N", "N", "N", "N", "N", "N", "N", "N", "N", "N", "N", "N", "Ga", "Ga", "Ga", "Ga", "Ga", "Ga", "Ga", "Ga", "Ga", "Ga", "Ga", "Ga", "Ga", "Ga", "Ga", "N", "N", "N", "N", "N", "N", "N", "N", "N", "N", "N", "N", "N", "N", "N", "Ga", "Ga", "Ga", "Ga", "Ga", "Ga", "Ga", "Ga", "Ga", "Ga", "Ga", "Ga", "Ga", "Ga", "Ga", "N", "N", "N", "N", "N", "N", "N", "N", "N", "N", "N", "N", "N", "N", "N", "Ga", "Ga", "Ga", "Ga", "Ga", "Ga", "Ga", "Ga", "Ga", "Ga", "Ga", "Ga", "Ga", "Ga", "Ga", "O", "O", "O", "O", "O", "O", "O", "O", "H", "O", "O", "O", "O", "O", "O", "H", "H", "H", "O", "O", "O", "O", "Al", "Al", "O", "O", "O", "Al", "Al", "O", "O", "Al", "Al", "O", "O", "Al", "O", "Al", "Al", "O", "O", "Al", "O", "Al", "Al", "Al", "O", "O", "Al", "Al", "O", "Al", "Al", "Al", "O", "O", "O", "Al", "Al", "O", "Al", "O", "Al", "Al", "O", "O", "O", "Al", "O", "Al", "O", "Al", "Al", "Al", "O", "Al", "O", "Al", "O", "Al", "Al", "O", "O", "O", "O", "Al", "O", "O", "O", "Al", "Al", "O", "O", "Al", "O", "O", "Al", "Al", "O", "O", "Al", "Al", "Al", "O", "Al", "O", "Al", "O", "Al", "O", "O", "Al", "O", "O", "O", "O", "O", "O", "O", "O", "Al", "O", "Al", "O", "Al", "Al", "O", "O", "Al", "Al", "O", "O", "Al", "O", "O"], "positions_angstrom": [[0.34, 1.69, 0.2], [3.42, 0.89, -0.02], [2.53, 4.01, 0.08], [1.68, 7.06, 0.26], [0.79, 10.09, 0.04], [6.54, 0.17, 0.24], [5.59, 3.24, -0.02], [4.75, 6.27, 0.17], [3.9, 9.37, 0.19], [8.74, 2.46, 0.12], [7.86, 5.5, 0.04], [6.96, 8.56, 0.15], [10.95, 4.79, 0.13], [10.04, 7.83, 0.29], [9.16, 10.89, 0.28], [-0.07, -0.13, 0.8], [2.16, 2.2, 0.7], [1.22, 5.24, 0.8], [0.34, 8.36, 0.83], [5.16, 1.49, 0.68], [4.31, 4.47, 0.75], [3.48, 7.58, 0.82], [2.54, 10.63, 0.74], [8.3, 0.73, 0.85], [7.35, 3.74, 0.68], [6.56, 6.75, 0.77], [5.67, 9.83, 0.83], [10.48, 3.01, 0.77], [9.58, 6.01, 0.8], [8.68, 9.09, 0.88], [-0.08, -0.09, 2.74], [2.11, 2.21, 2.67], [1.23, 5.27, 2.74], [0.35, 8.33, 2.77], [5.18, 1.45, 2.67], [4.31, 4.49, 2.71], [3.44, 7.57, 2.76], [2.54, 10.63, 2.71], [8.29, 0.69, 2.78], [7.4, 3.73, 2.68], [6.53, 6.79, 2.73], [5.65, 9.86, 2.76], [10.5, 2.98, 2.72], [9.61, 6.02, 2.75], [8.72, 9.09, 2.81], [0.35, 1.7, 3.36], [3.43, 0.94, 3.34], [2.55, 3.98, 3.36], [1.67, 7.05, 3.39], [0.8, 10.12, 3.4], [6.51, 0.19, 3.37], [5.64, 3.22, 3.33], [4.76, 6.28, 3.36], [3.87, 9.36, 3.37], [8.73, 2.49, 3.37], [7.84, 5.5, 3.36], [6.96, 8.57, 3.4], [10.94, 4.75, 3.39], [10.06, 7.81, 3.39], [9.18, 10.89, 3.4], [0.35, 1.69, 5.32], [3.42, 0.94, 5.3], [2.54, 3.98, 5.32], [1.66, 7.04, 5.34], [0.78, 10.11, 5.35], [6.52, 0.18, 5.32], [5.64, 3.23, 5.29], [4.76, 6.29, 5.31], [3.87, 9.36, 5.32], [8.74, 2.47, 5.33], [7.85, 5.52, 5.31], [6.97, 8.59, 5.35], [10.94, 4.75, 5.34], [10.06, 7.81, 5.34], [9.19, 10.88, 5.35], [-0.09, -0.08, 5.99], [2.1, 2.2, 5.97], [1.23, 5.26, 5.99], [0.35, 8.32, 5.99], [5.19, 1.45, 5.95], [4.32, 4.5, 5.93], [3.43, 7.57, 5.95], [2.55, 10.63, 5.97], [8.29, 0.68, 5.96], [7.41, 3.74, 5.95], [6.53, 6.8, 5.95], [5.63, 9.87, 5.96], [10.51, 2.96, 5.98], [9.61, 6.02, 5.97], [8.75, 9.09, 5.97], [-0.07, -0.09, 7.95], [2.1, 2.2, 7.94], [1.22, 5.26, 7.96], [0.35, 8.31, 7.94], [5.18, 1.45, 7.89], [4.31, 4.51, 7.87], [3.43, 7.57, 7.9], [2.53, 10.63, 7.92], [8.29, 0.67, 7.91], [7.41, 3.74, 7.9], [6.54, 6.81, 7.89], [5.63, 9.88, 7.9], [10.52, 2.95, 7.94], [9.61, 6.02, 7.92], [8.77, 9.09, 7.92], [0.35, 1.67, 8.63], [3.42, 0.93, 8.58], [2.57, 3.98, 8.54], [1.68, 7.06, 8.57], [0.79, 10.08, 8.61], [6.51, 0.2, 8.55], [5.63, 3.24, 8.5], [4.77, 6.3, 8.49], [3.86, 9.37, 8.54], [8.74, 2.45, 8.54], [7.84, 5.53, 8.56], [6.98, 8.62, 8.51], [10.91, 4.75, 8.58], [10.07, 7.79, 8.58], [9.2, 10.88, 8.58], [0.35, 1.64, 10.63], [3.4, 0.93, 10.54], [2.6, 3.98, 10.5], [1.7, 7.03, 10.56], [0.8, 10.02, 10.58], [6.49, 0.25, 10.5], [5.63, 3.26, 10.43], [4.78, 6.32, 10.41], [3.85, 9.38, 10.48], [8.74, 2.46, 10.47], [7.81, 5.54, 10.52], [6.99, 8.67, 10.44], [10.88, 4.75, 10.55], [10.07, 7.76, 10.54], [9.22, 10.89, 10.52], [-0.07, -0.2, 11.29], [2.12, 2.22, 11.2], [1.22, 5.22, 11.0], [0.34, 8.24, 11.25], [5.15, 1.52, 11.16], [4.38, 4.56, 11.07], [3.49, 7.59, 11.08], [2.54, 10.62, 11.21], [8.28, 0.68, 11.16], [7.39, 3.72, 11.05], [6.51, 6.87, 11.07], [5.63, 9.93, 11.06], [10.47, 2.93, 11.14], [9.53, 6.02, 11.27], [8.78, 9.11, 11.09], [0.2, -0.76, 13.09], [1.84, 2.46, 13.04], [1.09, 5.03, 12.84], [0.23, 7.86, 13.16], [4.8, 1.94, 12.94], [4.76, 4.78, 12.92], [3.89, 7.51, 12.88], [2.56, 10.84, 13.1], [8.32, 0.64, 12.7], [7.31, 3.38, 12.87], [6.59, 7.39, 12.83], [5.33, 10.0, 12.87], [10.39, 3.01, 13.08], [9.04, 6.14, 13.13], [9.08, 8.97, 12.92], [-0.02, 1.29, 22.86], [1.35, 6.72, 22.92], [6.24, -0.23, 22.9], [14.71, 5.21, 17.41], [-0.27, -2.57, 17.44], [5.53, 0.47, 15.01], [-9.35, 3.68, 19.36], [2.86, 13.8, 18.98], [13.9, 6.49, 16.5], [5.33, 8.05, 17.35], [9.45, 10.25, 15.21], [5.09, 6.87, 15.05], [0.97, 9.09, 16.89], [7.9, 13.61, 21.91], [6.65, 2.98, 15.22], [12.83, 3.15, 15.36], [-2.36, 13.93, 18.02], [6.19, 19.54, 21.89], [6.49, 8.1, 19.94], [19.45, 8.28, 17.08], [-1.33, 0.51, 15.37], [8.02, 6.92, 21.73], [3.16, 0.46, 21.68], [9.34, 5.74, 14.91], [0.53, 3.63, 21.31], [5.92, 4.52, 17.37], [11.79, 3.47, 19.38], [-0.64, 11.02, 19.31], [4.09, 10.65, 19.36], [10.83, 18.14, 19.82], [11.98, 3.59, 13.79], [0.71, 9.63, 15.23], [5.8, 4.78, 21.54], [8.72, 2.91, 13.88], [5.74, -3.08, 13.8], [4.26, -9.11, 17.29], [5.24, 2.95, 21.56], [8.62, 16.83, 18.7], [7.97, 9.64, 15.93], [1.67, 6.65, 19.46], [2.43, 6.2, 14.75], [2.59, 8.22, 16.84], [-1.85, 7.53, 22.14], [-0.6, 16.54, 16.63], [-2.61, 12.1, 21.41], [8.15, 7.68, 13.66], [3.04, 0.75, 15.23], [2.83, 2.4, 14.53], [15.51, 6.08, 13.91], [3.74, 8.82, 19.42], [-4.24, 9.76, 21.64], [12.23, 6.5, 16.89], [4.07, 9.16, 16.66], [6.73, 2.1, 21.35], [0.91, -1.88, 21.77], [-8.53, 12.07, 19.6], [3.66, 9.01, 22.01], [2.23, 3.65, 21.86], [2.93, 5.32, 19.38], [11.9, 0.79, 15.18], [-0.87, 4.52, 21.92], [9.89, 12.92, 16.83], [-7.31, 10.89, 13.94], [5.91, 10.8, 19.25], [1.13, 11.14, 14.31], [4.94, -10.63, 16.5], [-4.06, -2.85, 14.85], [-1.75, 5.83, 16.96], [11.19, 5.24, 14.83], [4.65, 6.02, 19.42], [7.11, 9.69, 19.87], [-1.78, 7.22, 19.0], [4.56, -7.89, 15.0], [11.03, 15.03, 17.51], [-1.21, 9.31, 19.12], [5.07, 7.68, 19.06], [2.03, 8.65, 21.47], [2.96, 13.76, 21.55], [-2.06, 11.98, 19.68], [3.05, 5.14, 21.3], [7.97, -5.52, 15.66], [18.19, 11.83, 18.07], [13.01, -0.02, 19.21], [4.41, -0.85, 21.32], [7.53, 5.2, 19.71], [7.6, 5.13, 21.65], [0.62, 1.98, 16.64], [-4.02, 4.22, 16.29], [1.14, 11.19, 21.14], [6.95, -4.14, 16.12], [7.7, -0.38, 16.55], [5.89, 4.64, 19.2], [-3.42, 12.65, 18.75], [8.76, 10.48, 22.14], [10.71, 4.96, 19.45], [-2.07, -7.44, 15.18], [10.06, -3.86, 17.02], [1.5, 1.4, 18.12], [-0.7, 6.32, 21.56], [4.36, 14.75, 19.68], [8.68, 10.12, 19.37], [10.08, -3.84, 15.1], [8.51, 3.82, 17.77], [10.03, 9.26, 21.75], [-6.65, 7.64, 21.75], [6.58, 12.64, 15.58], [8.65, 1.33, 14.75], [1.94, 8.45, 19.65], [3.98, 10.75, 17.46], [11.02, -2.26, 14.06], [12.31, 6.38, 13.94], [-0.92, 2.2, 19.5], [4.26, 9.42, 14.97], [5.6, 3.31, 13.74], [4.48, 5.9, 21.99], [13.47, -1.62, 18.47], [0.11, 8.5, 20.08], [4.34, 3.96, 16.73], [6.15, 1.43, 17.2], [8.52, 15.33, 21.59]]}, "run_times": ["r²SCAN relaxation (285 atoms): 92 s on 16 vCPUs (AMD EPYC).", "r²SCAN single point with a search for lower states in the DFT code (285 atoms): 141 s on 16 vCPUs (AMD EPYC).", "HSE06 relaxation (285 atoms): 342 s on 16 vCPUs (AMD EPYC).", "HSE06 single point with a search for lower states in the DFT code (285 atoms): 611 s on 32 vCPUs (AMD EPYC).", "HISS single point with a search for lower states in the DFT code (285 atoms): 607 s on 32 vCPUs (AMD EPYC).", "TASK single point with a search for lower states in the DFT code (285 atoms): 132 s on 16 vCPUs (AMD EPYC)."]}